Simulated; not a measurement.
{"film": "amorphous In–Ga–Zn oxide (In:Ga:Zn = 3:2:1)", "defect": "one H in an oxygen vacancy", "method": "Plane-wave PAW DFT in VASP 6.6.1, with the potentials In_d, Ga_d_GW, Zn, O and H, at 450 eV, in a periodic amorphous cell of about 72 metal atoms, made self-consistent at the one k-point (¼, ¼, ¼). Each run begins with a rough one in PBEsol, which in a charged cell gives a BRMIX warning, as it starts from neutral atoms. Every run is a single point at a structure that r²SCAN relaxed in our DFT code, in a cell that a learned potential had quenched. A defect's structure is a minimum from a search about one site. It needn't be the lowest there, nor its charge the stable one. The cell has one defect for about 100 O, and a uniform background cancels any charge. Its O are matched to the perfect film's by the least movement, which also names any vacant site, and a distance from the defect is from the nearest of that site and its H. r²SCAN and LAK are meta-GGAs, and HSE06 is a screened hybrid. A shift is a core electron's binding energy, as XPS sees it, less its element's mean in the perfect cell. An initial-state shift has no hole, and is that of the depth of r²SCAN's 1s level, for the metals too. A shift with the hole comes from the cost in total energy of taking an electron from one atom's O 1s, In 3d, Ga 2p or Zn 2p shell and out of the cell, while the valence electrons relax, without spin, and the atoms and the other core electrons are held. That cost less the 1s level's depth is set against its mean over eight O, or two atoms of that metal, drawn at random from the perfect cell, and the difference is added to the initial-state shift. A defect's cell is aligned with the perfect one on the levels of the half of the atoms that lie furthest from the defect. The atoms described are any hydroxyl's O, the nearest metal to any H on metal and, where electrons are trapped, the nearby metal or pair of metals whose spheres gain most s electrons in r²SCAN. Beside an H, those must also match the metals that hold the electrons in our DFT code. If that leaves no O or no metal, the most changed one is added, which is that within 4 Å whose 1s level the defect moves most, up or down. In, Ga and Zn count as bonded to O within 2.65, 2.35 and 2.5 Å, and to H within 2.45, 2.2 and 2.25, and H to O within 1.3.", "film's_making": "The film is modelled by 8 cubic, periodic and stoichiometric cells of 174 atoms, with no surface and no hydrogen of their own. A learned potential cooled each from a melt, at 10 K/ps from 1,900 to 700 K, at no pressure. r²SCAN relaxed the cells to zero pressure, though a cube keeps a shear stress of about 1 GPa, and aged them: it put a vacancy (neutral, and +2) or a proton at each O, or a hydride beside each metal atom, relaxed, undid that and relaxed again, and kept any form that was over 0.04 eV lower with no O–O or metal–metal bond. A wider search can still find lower ones. A sputtered or ALD film isn't made so, and its structure may differ.", "known_errors": "An initial-state shift can have the wrong sign beside a defect: in our first 450 or so defects, r²SCAN's hole added 0.4 to 1.0 eV at a hydroxyl, and took 0.3 to 1.0 eV from a metal with trapped electrons, 0.2 ± 0.1 from a hydride's metal and 0.1 ± 0.2 from an O beside a vacancy. Beside a charged defect that was alone, with no free carriers, the shifts would be roughly 0.2 eV higher for each positive charge and lower for each negative one, which can be 100% of them, and that isn't added. The few drawn atoms leave the zero of the shifts with a hole unsure by about 0.04 eV, or 8% of a shift of 0.5 eV. In five defects' cells, a cutoff of 600 eV or four k-points moved r²SCAN's shifts by at most 0.01 eV, or 2% of their mean size. Between gases, such shifts were within about 5% of those of PySCF with all electrons, though each metal had only two or three gases. No larger cell was tried, and no second code has repeated a film.", "lab_check": "Against hydroxyls' measured O 1s shifts in eight crystalline hydroxides and oxyhydroxides, r²SCAN's were 14% (0.16 eV) off on average, mostly too small, which passes our bar of 25%. LAK's and HSE06's were 12% off. In amorphous InGaZnO₄, ZnGa₂O₄ and ZnAl₂O₄, seven separations of O 1s from a metal's line, less the same in that metal's own oxide, were 92% (0.23 eV) off in r²SCAN, which misses that bar, though the sources themselves scatter by 0.1 to 0.3 eV. The shifts of metal–metal bonds in GaSe and InSe had the right sign and were 33% too small, but are too few for a test. No shift at a vacancy or a hydride was checked.", "series": "XPS shifts: single H atoms in oxygen vacancies in amorphous In–Ga–Zn oxide (In:Ga:Zn = 3:2:1)", "cell": {"name": "cell 1, site 159", "atoms_with_no_defect": "In36 Ga24 Zn12 O102", "side_Å": 13.07, "film's_density_g/cm³": 6.15}, "charge": "+1", "hydrogen_is": "H on metal", "metals_about_the_vacant_site_in_the_perfect_film": "In2Ga2", "atoms_within_4_Å_of_the_defect_or_described_below,_by_their_numbers_in_this_cell,_xyz_in_Å": "the vacant site: 0.39 -0.07 0.20; H 173: 0.00 0.00 0.00; In 33: -0.97 1.65 -0.27; In 15: -0.06 -1.07 -1.65; Ga 45: 2.14 1.09 0.64; Ga 41: 1.32 -1.84 1.49; O 143: 2.01 -0.19 1.96; O 93: 0.65 -2.61 -0.08; O 86: 0.90 2.42 0.68; O 92: 2.66 0.51 -1.06; O 88: -0.78 0.90 -2.38; O 74: -2.21 -1.63 -0.40; O 91: -0.29 -1.89 2.35; O 114: -3.05 1.32 -0.66; In 29: -1.35 -2.98 0.89; In 13: -3.45 -0.27 0.63; O 116: -1.73 2.79 1.42; O 152: 1.31 -1.43 -3.23; O 99: -0.79 3.53 -1.20; Zn 62: -1.24 -0.80 3.60; O 126: -1.09 -2.38 -2.90; O 75: -2.83 0.14 2.74; O 111: 3.75 1.78 1.14", "atoms": [{"line": "O 1s of atom 92", "is": "the most changed O within 4 Å", "neighbours_(and_how_many_O_each_metal_has)": "Ga at 1.87 Å (4 O), Ga at 1.92 Å (4 O), Ga at 1.92 Å (4 O)", "from_the_defect_Å": 2.65, "in_the_perfect_film": "Ga at 1.88 Å (4 O), Ga at 1.89 Å (4 O), Ga at 1.93 Å (5 O)", "moved_from_there_Å": 0.1, "initial-state_shift_in_r²SCAN_eV": 0.91, "of_which_the_change_from_the_perfect_film_eV": 0.46, "shift_with_the_hole_eV": {"r²SCAN": 1.13, "LAK": 1.17, "HSE06": 1.15}}, {"line": "In 3d of atom 33", "is": "the nearest metal to an H on metal", "neighbours": "O at 2.11, 2.15, 2.17, 2.23 and 2.25 Å; H at 1.93 Å; nearest metal In at 3.09 Å", "from_the_defect_Å": 1.93, "in_the_perfect_film": "O at 2.13, 2.16, 2.17, 2.19, 2.24 and 2.25 Å; nearest metal Ga at 3.09 Å", "moved_from_there_Å": 0.09, "initial-state_shift_in_r²SCAN_eV": 0.15, "of_which_the_change_from_the_perfect_film_eV": 0.18, "shift_with_the_hole_eV": {"r²SCAN": 0.0, "LAK": 0.02, "HSE06": -0.03}}], "other_atoms_within_4_Å": {"columns": "the atom (and its neighbours), its distance from the defect in Å, its initial-state shift in r²SCAN, and the change in that from the perfect film, in eV", "rows": ["In 15 (5 O and 1 H, was 5 O) 1.97 0.38 0.41", "Ga 45 (4 O, was 5 O) 2.14 0.15 0.24", "Ga 41 (4 O, was 5 O) 2.38 0.15 0.18", "O 143 (Ga2Zn, was InGa2Zn) 2.39 0.46 0.31", "O 93 (In3Ga) 2.58 0.48 0.45", "O 86 (In3Ga) 2.58 0.46 0.37", "O 88 (In4) 2.66 -0.25 0.06", "O 74 (In3Zn, was In2Zn) 2.77 0.17 0.12", "O 91 (InGaZn) 2.90 -0.06 0.19", "O 114 (In3Zn) 3.39 -0.13 0.03", "In 29 (5 O) 3.39 -0.09 0.15", "In 13 (5 O) 3.52 0.38 0.08", "O 116 (In4) 3.57 -0.28 0.04", "O 152 (In2GaZn) 3.77 -0.28 0.00", "O 99 (In4) 3.81 -0.39 0.06", "Zn 62 (4 O) 3.84 0.33 0.08", "O 126 (InGaZn) 3.90 -0.60 0.05", "O 75 (In3Zn) 3.94 0.73 -0.01", "O 111 (InGa2) 3.94 0.05 0.20"]}, "initial-state_shifts_in_r²SCAN_of_the_cell's_101_O": {"mean_change_from_the_perfect_film_of_the_14_within_4_Å_eV": 0.17, "greatest_eV": {"here": 1.13, "at_the_same_sites_in_the_perfect_film": 1.12}, "number_over_+0.8_eV": {"here": 2, "at_the_same_sites_in_the_perfect_film": 1}}, "rough_addition_to_the_shifts_beside_the_defect_if_it_were_alone,_with_no_background_or_free_carriers,_as_a_point_charge_in_the_film's_calculated_static_permittivity_eV": 0.18, "mean_seconds_for_one_hole_on_16_vCPUs,_with_the_last_two_starting_from_r²SCAN's_orbitals": {"the start in PBEsol": 268, "r²SCAN": 403, "LAK": 436, "HSE06": 2587}, "run_times": ["r²SCAN ground state, with core levels and field gradients, in VASP, 2 runs (174 atoms): 734 to 1,056 s each on 16 vCPUs (AMD EPYC, Intel Xeon).", "single points with a core hole in r²SCAN, then LAK, then HSE06, in VASP, 2 runs (174 atoms): 2,735 to 4,655 s each on 16 vCPUs (Intel Xeon).", "LAK ground state, with core levels and field gradients, in VASP (174 atoms): 608 s on 16 vCPUs (Intel Xeon).", "HSE06 ground state, with core levels and field gradients, in VASP (174 atoms): 3,019 s on 16 vCPUs (Intel Xeon)."]}